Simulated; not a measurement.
{"material": "amorphous SiO₂/largely crystalline HfO₂ with an oxide layer of Hg, at 10.9×10¹⁴ cations/cm²", "family": "thinner and thicker dipole layers between amorphous silica and largely crystalline hafnia", "design": {"dopant": "Hg", "codopant": null, "share": 50, "cations": 12}, "added_cations_1e14_per_cm2": {"Hg": 10.88}, "method": "Learned potentials made this structure. NEP89 quenched the two films, and PET-MAD relaxed them, and then, with every mass set to 25 u, melted the middle of the stack at 5000 K, held it at 3200 K for 4.5 ps, cooled it to 1400 K in 9 ps and then to 100 K, and relaxed it. r²SCAN at 500 eV (PAW, Γ point, dipole correction) then relaxed it for up to 12 steps, towards 0.12 eV/Å. Atoms tagged 0 stayed where the potentials put them, and those tagged 2 moved as one body. The undoped stacks' and crystalline oxides' values were calculated beforehand in the DFT code, with the same PAW files. A threshold shift is the vacuum step of a blank, which is the same stack with a layer of HfO₂, less this stack's. The blank's layer has as many cations as this one. What HSE06 adds to the blank is taken from a blank with eight. No cell was tested for whether bonds still join the silica to the hafnia.", "check_against_measurements": "At this dose the method failed its check. With La, Al and Y, mean shifts from the blank were 0.37 V off, where predicting no shift gives 0.29, though the three came out in the measured order. From the stack with no layer, which wasn't the check's zero, they were 0.20 V off. The measured values were interpolated or scaled from other doses, and the other elements and quantities are unchecked at this one. No measured shift was compared for Hg.", "limits": "There is no silicon channel, gate metal or fixed charge, and the layer was put at the interface by hand. The potentials have no explicit long-range electrostatics. PET-MAD's energies favour large dipoles more than r²SCAN's do, so it probably exaggerates differences between layers. The slab's free faces can set its gap. The melt's height is fixed by an assumed volume for each oxide, which the added thickness mostly repeats.", "note": "This is one small glass. Its step scatters from glass to glass by 0.6 to 1.2 V, depending on the layer, so only the mean of many is a prediction. A state's shares are as the DFT code divides it among the atoms, and another division would give other shares.", "zero_of_the_shifts": "The blank only adds HfO₂ to HfO₂, which should shift nothing, yet its vacuum step lies 0.41 ± 0.05 V from that of the stack with no layer, for an unknown cause. So the zero of these shifts is unsure by about that much, and those from the blank were mostly more negative than the measured ones.", "left_out_of_the_mean_because": "the gap was under 0.2 eV", "r2SCAN": {"vacuum_step_hafnia_less_silica_eV": -0.583, "slab_gap_eV": 0.026, "highest_filled_state_shares": {"O": 0.92, "Si": 0.0, "Hf": 0.04, "Hg": 0.04}, "lowest_empty_state_shares": {"O": 0.7, "Si": 0.0, "Hf": 0.03, "Hg": 0.27}, "threshold_shift_V": -1.073, "largest_force_left_eV_per_angstrom": 0.086, "dopants": {"Hg": {"effective_coordination_number": 2.61, "oxygen_bond_angstrom": 2.143, "share_of_its_oxygens_on_Si": 0.5, "share_of_its_oxygens_on_Hf": 0.5}}, "Si_O_Si_bridges": 42, "oxygens_on_one_Si": 12, "O_O_bonds": 0}, "structure_from_the_learned_potentials": {"cell_angstrom": [10.5, 10.5, 30.0], "elements": "O Si O O Si O O O O O O O Si Si O O Si Si O O Si O O O O O O Si Si O Si Si O Si Si Si O Si O O O Si Si O O O O O Si Si O O Si Si O O O O O O Si O O O O Si O O O O Si O O O O Hf O O Hf O O O O O O O Hf O O O O O O Hf O O O O Hf O O O Hf Hf O O Hf Hf O O O O O O O O Hf O Hf O Hf Hf O Hf O Hf O Hf O Hf Hf O Hf O O Hf O Hf Hf O O Hf O Hf Hg Hg Hg O Hg O O O O Hg Hg Hg Hg Hg O O O O Hg Hg Hg O O O", "tags": "111010100010011100000100100111111011000101011111000100100001010010110010122222112211112221212122112212111122211111121222122221212111212122211211111111111111111111111111", "positions_angstrom": [[1.461, 2.096, 13.635], [2.035, 8.293, 11.844], [0.942, 4.039, 11.914], [10.174, 3.996, 5.024], [7.999, 2.935, 13.166], [6.128, 1.006, 5.502], [5.628, 1.339, 9.988], [4.032, 7.667, 8.125], [0.287, 7.834, 7.34], [8.171, 8.088, 7.689], [6.616, 9.487, 10.945], [9.475, 1.37, 5.415], [5.433, 10.312, 6.396], [3.324, 4.221, 9.329], [9.858, 8.554, 9.657], [9.218, 10.288, 11.475], [9.619, 8.668, 8.089], [2.504, 10.096, 6.657], [2.319, 4.42, 5.402], [2.261, 8.677, 5.855], [0.765, 8.012, 5.795], [6.876, 7.052, 9.736], [1.303, 0.606, 6.284], [10.314, 9.224, 5.184], [5.84, 7.161, 12.111], [5.412, 8.695, 6.078], [7.575, 3.194, 5.326], [0.467, 4.721, 15.945], [5.328, 0.011, 10.904], [9.545, 3.101, 13.59], [6.874, 7.89, 11.129], [8.919, 1.232, 10.74], [10.262, 4.252, 9.608], [4.936, 7.294, 6.821], [0.618, 3.467, 13.368], [1.181, 4.037, 10.344], [6.409, 2.52, 7.628], [6.594, 1.3, 8.689], [6.242, 6.45, 7.268], [4.823, 4.348, 9.818], [8.523, 5.543, 8.248], [9.598, 8.731, 11.237], [10.264, 0.127, 6.068], [8.09, 1.186, 9.332], [2.332, 2.934, 9.816], [2.689, 7.258, 12.901], [9.41, 0.139, 16.141], [8.385, 7.801, 11.74], [9.132, 2.937, 5.732], [0.816, 5.0, 5.656], [6.099, 10.469, 7.879], [2.354, 8.008, 10.262], [6.217, 2.586, 6.003], [9.75, 4.507, 8.121], [0.401, 8.255, 12.031], [9.269, 3.171, 7.336], [0.504, 5.069, 7.254], [4.152, 6.164, 5.944], [0.719, 6.55, 5.092], [4.289, 9.594, 10.088], [3.755, 4.588, 6.175], [1.226, 8.324, 16.567], [2.544, 9.824, 8.25], [3.454, 4.271, 7.739], [2.464, 9.821, 12.243], [7.463, 6.754, 8.261], [5.009, 0.612, 12.345], [7.985, 2.043, 11.798], [3.888, 0.28, 6.255], [4.923, 3.544, 5.676], [3.316, 8.718, 9.17], [9.679, 10.195, 7.531], [4.047, 10.037, 18.873], [2.801, 2.434, 22.956], [0.076, 2.426, 23.151], [4.206, 7.675, 23.446], [2.834, 0.677, 24.907], [8.085, 0.678, 24.908], [1.616, 6.643, 18.401], [4.18, 7.866, 21.306], [0.069, 5.922, 23.155], [8.079, 4.176, 24.922], [1.727, 0.376, 20.833], [3.939, 3.957, 21.331], [8.223, 8.112, 16.839], [1.178, 2.695, 19.829], [9.452, 4.172, 23.447], [2.83, 4.174, 24.917], [0.395, 0.671, 24.966], [3.425, 5.686, 18.483], [2.793, 5.92, 22.959], [7.671, 3.884, 17.631], [8.043, 5.92, 22.961], [2.822, 9.55, 17.369], [8.052, 2.436, 22.961], [0.076, 9.42, 23.148], [6.442, 2.614, 20.131], [9.408, 0.603, 21.302], [1.543, 2.425, 24.539], [8.082, 7.673, 24.912], [1.161, 5.746, 20.074], [5.641, 7.68, 24.976], [8.072, 6.019, 17.411], [0.194, 0.947, 19.631], [6.242, 6.495, 18.28], [2.981, 0.24, 15.756], [4.206, 4.176, 23.446], [6.794, 2.428, 24.543], [5.322, 9.425, 23.155], [9.167, 2.05, 18.945], [10.058, 7.07, 18.347], [3.883, 7.914, 16.653], [8.364, 5.494, 19.381], [9.343, 4.16, 21.276], [2.165, 8.403, 19.173], [0.391, 7.674, 24.971], [2.832, 2.353, 20.808], [5.645, 0.676, 24.969], [9.457, 7.671, 23.444], [5.638, 4.176, 24.975], [3.17, 9.47, 20.661], [4.211, 0.678, 23.443], [2.83, 7.673, 24.914], [6.789, 5.926, 24.547], [5.327, 2.429, 23.154], [5.486, 1.066, 19.377], [5.319, 5.928, 23.16], [8.304, 9.539, 20.851], [2.8, 9.424, 22.958], [9.823, 5.986, 20.615], [8.098, 3.473, 19.712], [3.818, 2.279, 19.005], [1.542, 9.421, 24.539], [1.057, 0.067, 17.95], [8.052, 9.424, 22.959], [4.782, 6.158, 17.089], [0.388, 4.172, 24.973], [9.462, 0.673, 23.441], [6.792, 9.425, 24.541], [6.629, 10.022, 20.04], [9.271, 7.775, 21.303], [1.538, 5.92, 24.543], [9.4, 9.706, 19.15], [9.993, 9.002, 17.427], [1.385, 0.752, 11.326], [8.481, 2.11, 16.722], [3.961, 0.343, 14.03], [0.925, 4.686, 14.368], [6.863, 9.621, 17.11], [1.58, 5.692, 16.593], [7.281, 4.364, 12.862], [7.226, 2.201, 14.412], [6.552, 6.023, 15.829], [4.092, 5.897, 20.605], [5.961, 4.368, 11.383], [7.139, 9.866, 14.139], [1.984, 7.49, 14.789], [2.556, 3.036, 17.518], [0.679, 3.205, 16.548], [4.233, 0.728, 21.221], [2.206, 5.268, 9.926], [10.396, 1.854, 10.512], [0.508, 1.0, 15.144], [6.365, 6.702, 13.989], [5.771, 3.246, 15.422], [4.329, 4.284, 16.278], [9.484, 5.299, 16.105], [6.11, 0.954, 17.44]]}, "structure_after_r2SCAN": {"cell_angstrom": [10.5, 10.5, 30.0], "elements": "O Si O O Si O O O O O O O Si Si O O Si Si O O Si O O O O O O Si Si O Si Si O Si Si Si O Si O O O Si Si O O O O O Si Si O O Si Si O O O O O O Si O O O O Si O O O O Si O O O O Hf O O Hf O O O O O O O Hf O O O O O O Hf O O O O Hf O O O Hf Hf O O Hf Hf O O O O O O O O Hf O Hf O Hf Hf O Hf O Hf O Hf O Hf Hf O Hf O O Hf O Hf Hf O O Hf O Hf Hg Hg Hg O Hg O O O O Hg Hg Hg Hg Hg O O O O Hg Hg Hg O O O", "tags": "111010100010011100000100100111111011000101011111000100100001010010110010122222112211112221212122112212111122211111121222122221212111212122211211111111111111111111111111", "positions_angstrom": [[1.525, 2.093, 13.574], [2.055, 8.307, 11.85], [0.959, 4.074, 11.907], [10.174, 3.996, 5.024], [8.08, 2.926, 13.179], [6.128, 1.006, 5.502], [5.643, 1.325, 10.001], [4.032, 7.667, 8.125], [0.287, 7.834, 7.34], [8.171, 8.088, 7.689], [6.622, 9.438, 10.948], [9.475, 1.37, 5.415], [5.433, 10.312, 6.396], [3.336, 4.234, 9.329], [9.868, 8.552, 9.657], [9.206, 10.277, 11.473], [9.619, 8.668, 8.089], [2.504, 10.096, 6.657], [2.319, 4.42, 5.402], [2.261, 8.677, 5.855], [0.765, 8.012, 5.795], [6.885, 7.026, 9.748], [1.303, 0.606, 6.284], [10.314, 9.224, 5.184], [5.911, 7.114, 12.177], [5.412, 8.695, 6.078], [7.575, 3.194, 5.326], [0.788, 4.677, 15.995], [5.356, -0.019, 10.898], [9.612, 3.184, 13.618], [6.9, 7.847, 11.148], [8.955, 1.221, 10.718], [10.27, 4.247, 9.608], [4.936, 7.294, 6.821], [0.698, 3.487, 13.365], [1.198, 4.068, 10.336], [6.409, 2.52, 7.628], [6.594, 1.3, 8.689], [6.242, 6.45, 7.268], [4.827, 4.35, 9.85], [8.523, 5.543, 8.248], [9.615, 8.726, 11.234], [10.264, 0.127, 6.068], [8.091, 1.184, 9.334], [2.348, 2.959, 9.831], [2.708, 7.258, 12.893], [9.628, 0.181, 16.222], [8.418, 7.777, 11.745], [9.132, 2.937, 5.732], [0.816, 5.0, 5.656], [6.099, 10.469, 7.879], [2.363, 8.02, 10.269], [6.217, 2.586, 6.003], [9.75, 4.507, 8.121], [0.424, 8.285, 12.038], [9.269, 3.171, 7.336], [0.504, 5.069, 7.254], [4.152, 6.164, 5.944], [0.719, 6.55, 5.092], [4.297, 9.594, 10.084], [3.755, 4.588, 6.175], [1.514, 8.302, 16.626], [2.544, 9.824, 8.25], [3.454, 4.271, 7.739], [2.505, 9.827, 12.267], [7.463, 6.754, 8.261], [5.071, 0.578, 12.353], [8.076, 2.065, 11.799], [3.888, 0.28, 6.255], [4.923, 3.544, 5.676], [3.319, 8.72, 9.165], [9.679, 10.195, 7.531], [4.303, 10.045, 18.939], [3.117, 2.425, 23.022], [0.391, 2.416, 23.217], [4.521, 7.666, 23.512], [3.149, 0.668, 24.973], [8.401, 0.668, 24.974], [1.874, 6.646, 18.423], [4.408, 7.847, 21.361], [0.385, 5.913, 23.221], [8.395, 4.167, 24.988], [2.0, 0.38, 20.907], [4.218, 3.944, 21.384], [8.541, 8.112, 16.795], [1.51, 2.668, 19.843], [9.768, 4.163, 23.513], [3.145, 4.165, 24.983], [0.71, 0.661, 25.032], [3.754, 5.784, 18.605], [3.108, 5.91, 23.025], [7.893, 3.883, 17.71], [8.358, 5.911, 23.027], [3.104, 9.551, 17.42], [8.368, 2.427, 23.027], [0.391, 9.411, 23.214], [6.751, 2.544, 20.217], [9.702, 0.591, 21.37], [1.858, 2.416, 24.605], [8.398, 7.664, 24.978], [1.424, 5.735, 20.088], [5.956, 7.671, 25.042], [8.397, 6.032, 17.468], [0.464, 0.931, 19.689], [6.581, 6.635, 18.296], [3.144, 0.263, 15.805], [4.521, 4.167, 23.512], [7.11, 2.419, 24.609], [5.637, 9.416, 23.221], [9.48, 2.088, 19.025], [10.317, 7.09, 18.371], [4.196, 7.953, 16.684], [8.63, 5.497, 19.44], [9.634, 4.151, 21.344], [2.418, 8.41, 19.207], [0.706, 7.664, 25.037], [3.134, 2.315, 20.873], [5.961, 0.667, 25.035], [9.773, 7.662, 23.51], [5.954, 4.167, 25.041], [3.422, 9.469, 20.714], [4.527, 0.669, 23.509], [3.146, 7.664, 24.98], [7.105, 5.916, 24.613], [5.642, 2.42, 23.22], [5.792, 1.007, 19.441], [5.634, 5.919, 23.226], [8.612, 9.519, 20.92], [3.115, 9.414, 23.024], [10.094, 5.974, 20.672], [8.369, 3.469, 19.798], [4.145, 2.293, 19.074], [1.857, 9.411, 24.605], [1.314, 0.063, 17.989], [8.367, 9.414, 23.025], [5.1, 6.213, 17.168], [0.703, 4.163, 25.039], [9.778, 0.663, 23.507], [7.108, 9.416, 24.607], [6.935, 10.002, 20.114], [9.603, 7.768, 21.374], [1.854, 5.911, 24.609], [9.67, 9.698, 19.204], [10.267, 9.024, 17.469], [1.425, 0.728, 11.301], [8.717, 2.13, 16.819], [4.065, 0.322, 14.056], [1.126, 4.65, 14.392], [7.148, 9.574, 17.126], [1.896, 5.655, 16.644], [7.272, 4.315, 12.917], [7.343, 2.116, 14.404], [6.826, 5.96, 15.858], [4.186, 5.884, 20.756], [5.961, 4.312, 11.42], [7.219, 10.001, 14.15], [2.134, 7.571, 14.793], [2.817, 2.922, 17.62], [1.034, 3.158, 16.572], [4.524, 0.71, 21.279], [2.216, 5.298, 9.903], [10.437, 1.81, 10.466], [0.66, 1.03, 15.135], [6.538, 6.665, 14.036], [5.999, 3.187, 15.554], [4.64, 4.294, 16.464], [9.802, 5.228, 16.221], [6.367, 0.892, 17.483]]}, "run_times": ["melt and quench of 2 cells with the learned potential PET-MAD, 64 runs (168 atoms): 2,185 to 7,542 s each on 4 vCPUs (AMD EPYC, Intel Xeon).", "r²SCAN relaxation, 117 runs (168 atoms): 182 to 1,627 s each on 16 vCPUs (AMD EPYC, Intel Xeon).", "HSE06 single point, 3 runs (168 atoms): 560 to 1,955 s each on 16 vCPUs (AMD EPYC, Intel Xeon)."]}